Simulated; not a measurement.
{"property": "migration barrier of a dopant or an impurity", "host": "Ti", "host_structure": "hcp", "guest": "Pd", "defect": "Pd on a site of Ti, paired with a vacancy of Ti", "definition": "The highest point of the lowest path that was found on which the guest can travel without end in at least one direction, counted from the defect's lowest form (a form is a relaxed local minimum). As for diffusion in equilibrium, the path needn't pass through that form, though a guest that starts there has to get out of it first. Only paths on which the vacancy stays within 4.2 Å of the guest's site count, so the path has any way that the vacancy needs round the guest as well as their exchange. It leaves out the energy to form the vacancy.", "method": "Plane-wave PAW DFT in our DFT code, on the host's r²SCAN lattice, with the supercell fixed and all atoms free. Forms were relaxed from many starts and joined by climbing-image elastic bands, in r²SCAN at 420 eV, in 96 sites with 2×2×2 k-points. In all it took 8 relaxations and 12 bands in r²SCAN. r²SCAN's barrier is from single points on the deciding structures, at 520 eV with 4×4×3 k-points. It has no spin polarisation. There is no zero-point, thermal, spin–orbit or added dispersion term.", "known_errors": "r²SCAN missed 10 measured activation energies of solutes in Cu and Al by 0.23 eV on average (at worst 0.56 too low). No other host was checked. The search can miss a lower form or path. A second one, with other random starts and twice the effort, moved 3 of 97 barriers by over 0.1 eV. VASP, on the same structures, came within 0.02 eV of 18 r²SCAN barriers of closed-shell defects in hosts with a gap, on average, and 0.11 at worst.", "migration_barrier_eV": {"r2SCAN": 0.8}, "r2SCAN_barrier_is_for_travel": "within the (0 0 1) plane", "highest_hop_in_which_the_guest_moves": {"top_over_the_lowest_form_eV": {"r2SCAN": 0.8}, "top_over_its_own_lower_end_in_r2SCAN_as_relaxed_eV": 0.74}, "diffusion_by_thermal_vacancies": {"about": "The activation energy is the formation energy, less the binding (positive if they attract), plus the migration barrier, all in r²SCAN.", "r2SCAN_vacancy_formation_eV": 2.34, "r2SCAN_binding_of_the_lowest_pair_eV": 0.12, "r2SCAN_activation_energy_eV": 3.02}, "directions": {"about": "These are r²SCAN's as relaxed, and those by extent count from form A. Directions and planes are in the conventional cell, and stand for their equivalents, which together may span more dimensions than one path does. All but the lowest had a lighter search, and so are upper bounds.", "r2SCAN_barriers_by_extent_of_travel_eV": {"within the (0 0 1) plane": 0.8, "in all three dimensions": 0.89}}, "path": {"about": "Structures and energies here are r²SCAN's as relaxed, before the final single points, and energies count from form A. A letter stands for all of a form's copies by symmetry, and a hop may be taken either way. Up to five of the lowest forms are listed, with those on the path. Other atoms than those named may lie well off their sites.", "forms": {"A": {"r2SCAN_energy_eV": 0.0, "is": "Pd on a site of Ti, with a site of Ti empty 2.9 Å from its own. Nearest to the guest are 11 Ti at 2.75 to 2.99 Å."}, "B": {"r2SCAN_energy_eV": 0.07, "is": "Pd on a site of Ti, with a site of Ti empty 2.9 Å from its own. Nearest to the guest are 11 Ti at 2.79 to 2.98 Å."}, "C": {"r2SCAN_energy_eV": 0.11, "is": "Pd on a site of Ti, with a site of Ti empty 4.1 Å from its own. Nearest to the guest are 12 Ti at 2.78 to 3.03 Å."}}, "hops": [{"hop": 1, "between": ["A", "B"], "largest_moves": "Ti by 2.7 Å", "r2SCAN_energies_along_it_eV": [0.0, 0.07, 0.21, 0.41, 0.39, 0.26, 0.11, 0.07]}, {"hop": 2, "between": ["B", "B"], "largest_moves": "Pd by 2.9 Å", "r2SCAN_energies_along_it_eV": [0.07, 0.16, 0.54, 0.8, 0.63, 0.31, 0.12, 0.07], "is_the_highest": true}, {"hop": 3, "between": ["A", "A"], "largest_moves": "Ti by 2.7 Å", "r2SCAN_energies_along_it_eV": [0.0, 0.08, 0.26, 0.34, 0.32, 0.18, 0.04, 0.0]}], "a_sequence_of_hops_that_repeats": [1, 2, 1, 3], "at_the_highest_saddle": "Nearest to the guest are 1 Ti at 2.45 Å and 3 Ti at 2.70 to 2.82 Å."}, "r2SCAN_as_relaxed_by_sites_in_the_supercell_eV": {"96": 0.8}, "structures": {"about": "The cells are the host's r²SCAN ones. The atoms are those within 4.5 Å of the guest, in Å from it, as r²SCAN relaxed them. The saddle needn't lie beside the lowest form.", "space_group": "P6_3/mmc (194)", "conventional_cell_ang": [[2.935, 0.0, 0.0], [-1.468, 2.542, 0.0], [0.0, 0.0, 4.639]], "supercell_ang": [[11.742, 0.0, 0.0], [-5.871, 10.168, 0.0], [0.0, 0.0, 13.918]], "lowest_form": ["Pd 0.00 0.00 0.00", "Ti 0.13 1.63 2.21", "Ti -1.35 -0.92 2.22", "Ti 1.38 -2.50 0.04", "Ti 2.86 0.06 0.04", "Ti -1.45 -0.83 -2.33", "Ti 0.00 1.67 -2.33", "Ti 1.48 -0.85 -2.33", "Ti -1.51 2.51 -0.04", "Ti -2.93 0.05 -0.04", "Ti -1.44 -2.61 -0.07", "Ti 1.54 2.56 -0.07", "Ti -2.91 1.68 2.29", "Ti -0.04 -3.45 2.30", "Ti 2.97 1.77 2.30", "Ti -2.95 1.71 -2.39", "Ti 0.04 -3.41 -2.39", "Ti 2.97 1.68 -2.39"], "highest_saddle": ["Pd 0.00 0.00 0.00", "Ti -2.12 -1.23 0.00", "Ti 1.08 0.62 2.40", "Ti 1.08 0.62 -2.40", "Ti 2.44 1.41 0.00", "Ti -1.94 0.56 2.32", "Ti -1.94 0.56 -2.32", "Ti -0.48 -1.96 2.32", "Ti -0.48 -1.96 -2.32", "Ti -0.39 -3.63 0.00", "Ti -3.34 1.48 0.00", "Ti -0.47 3.04 2.22", "Ti -0.47 3.04 -2.22", "Ti 2.41 -1.93 2.22", "Ti 2.41 -1.93 -2.22", "Ti 1.06 3.91 0.00", "Ti 3.92 -1.04 0.00", "Ti -1.98 3.96 0.00", "Ti 2.45 -3.70 0.00"]}, "warnings_in_any_run_including_those_set_aside": {"cutoff_below_recommended": "The cutoff of 420 eV is below the recommended 500 eV."}, "run_times": ["a stretch of the search, which is many r²SCAN relaxations and elastic bands, in our DFT code, 2 runs (95 atoms): 3,352 to 7,074 s each on 16 vCPUs (AMD EPYC).", "r²SCAN single point, at the higher cutoff and on the finer mesh, in our DFT code, 5 runs (95 atoms): 282 to 323 s each on 16 vCPUs (AMD EPYC).", "r²SCAN relaxation and single point of a cell without the pair, in our DFT code, 3 runs (95 to 96 atoms): 350 to 453 s each on 16 vCPUs (AMD EPYC)."]}